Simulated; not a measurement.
{"formula": "Na2AmAtO6", "space_group": "R-3", "property": "relaxed structure and formation energy", "method": {"name": "r²SCAN", "program": "dft", "known_error": "On compounds of Pa to Cm in our tests, with or without rVV10, it missed over 50 measured formation enthalpies by 0.07 to 0.08 eV per atom and 147 volumes by 2.2% on average."}, "notes": ["DFT took every step of the relaxation. No distortion of lower symmetry was looked for, except any that an order of spins or orbitals brings, so the crystal may be unstable against one.", "The values with spin–orbit coupling rest on a further run, with no atom moved and the spins started along c. All the others leave it out. With Pa to Cm we haven't tested the coupling's effect on the formation energy against measurement, and it can differ much between functionals and between programs.", "The hull is built from a list of measured and predicted phases of these elements, in the same method. Most of those were relaxed by a learned potential and then loosely by DFT, which in a few left the potential's cell as it was.", "The density takes Am's mass number as 243.", "Through its 9 O, Na shares faces with 1 Am and 1 At, edges with 6 Na, 3 Am and 3 At, and corners with 6 Na. Through its 6 O, Am shares faces with 2 Na, edges with 6 Na, and corners with 6 At. Through its 6 O, At shares faces with 2 Na, edges with 6 Na, and corners with 6 Am.", "Our list of phases has no other structure of this formula, so none was compared.", "Nearly all the compounds of Am and At from which the hull is built are copies of like elements' compounds, so a missing competing phase is likelier than usual.", "Spin–orbit coupling, left out unless a result names it, is strong in At. In our r²SCAN tests it raised four astatides' formation energies by 0.2 eV per At atom, lowered KAtF₄'s by as much, and narrowed the astatides' gaps by up to 0.9 eV.", "A partly filled 5f shell has several states in r²SCAN, and a calculation can end in one that is up to 0.1 eV per atom above the lowest, with another gap and another ranking of the magnetic orders. In our tests against measurement, r²SCAN bound trivalent americium too weakly, by about 0.8 eV for each Am atom, and tetravalent by 0.4. So it can make americium divalent where it really isn't.", "The moments on americium are the spins alone, without the orbital moment, which opposes the spin and is usually as large or larger. The real moments on americium, and their order, may be quite different, or they may vanish.", "Its gap is called direct or indirect in the zone of the magnetic cell, which is twice as large as the crystal's primitive cell and folds its bands. r²SCAN puts the filled 5f levels of americium too high and the empty ones too low, so the real gap may be much wider than r²SCAN's, as it was by 1.5 to 2 eV in our tests of three dioxides.", "With spin–orbit coupling a gap in r²SCAN is usually too narrow, so it needn't be nearer the real one than the gap without.", "r²SCAN can choose the wrong magnetic order, or give one to a crystal that really has none."], "structure": {"cell": {"a": 5.782, "c": 14.486}, "sites": [["Na", "6c", 0, 0, 0.2402], ["Am", "3a", 0, 0, 0], ["At", "3b", 0, 0, 0.5], ["O", "18f", -0.0019, 0.4038, 0.2482]], "relaxed_in": "r²SCAN", "before_relaxation": {"source": "a guess, made by putting other elements into another crystal's structure, with its cell estimated from like compounds, by learned potentials and a fit to DFT's volumes", "left_out_as_compressed": true, "compared_with": "the relaxed cell, which is over 3% larger"}}, "values": {"formation_energy_eV_per_atom": -1.637, "energy_above_hull_meV_per_atom": 46, "band_gap_eV": 0.91, "gap_is_direct": false, "least_direct_gap_eV": 1.01, "density_g_per_cm3": 7.07, "volume_Å3_per_atom": 13.98, "magnetic_order": "antiferromagnetic", "kind_of_order_is_decided_in_this_method": true, "net_moment_μB_per_formula_unit": 0.0, "formation_energy_with_spin_orbit_eV_per_atom": -1.624, "band_gap_with_spin_orbit_eV": 0.69, "dimensions_of_bonding": 3, "is_polar": false, "nearest_neighbours_Å": {"At–O": 2.12, "Am–O": 2.14, "Na–O": 2.34}, "neighbours": {"Na": "9 O (3 at 2.34, 3 at 2.85 and 3 at 3.13 Å) [3 more O at 3.44 Å]", "Am": "6 O at 2.14 Å [AmO₆ octahedron]", "At": "6 O at 2.12 Å", "O": "1 At at 2.12 Å, 1 Am at 2.14 Å and 3 Na (1 at 2.34, 1 at 2.85 and 1 at 3.13 Å)"}, "shortest_distances_of_other_pairs_Å": {"Na–Am": 3.48, "Na–At": 3.5, "Na–Na": 3.96}, "lowest_mixture_of_other_formulas": [{"formula": "NaAtO3", "space_group": "Pnma", "share_of_atoms": 0.375, "formation_energy_eV_per_atom": -0.925, "structure_is_by_analogy": true}, {"formula": "AmO2", "space_group": "Fm-3m", "share_of_atoms": 0.3, "formation_energy_eV_per_atom": -3.092}, {"formula": "Na5AtO6", "space_group": "C2/m", "share_of_atoms": 0.3, "formation_energy_eV_per_atom": -1.361, "structure_is_by_analogy": true}, {"formula": "O2", "space_group": "C2/m", "share_of_atoms": 0.025, "formation_energy_eV_per_atom": -0.028, "structure_is_from": "the Materials Project"}], "energy_above_that_mixture_meV_per_atom": 46}, "notes_on_the_results": {"notes": ["The formation energy is relative to bcc Na, distorted double hcp Am (antiferromagnetic in r²SCAN, unlike the real metal), solid At₂ (a calculated form, as the solid has never been made) and O₂ molecules.", "Astatine and americium have no stable isotopes, so this crystal is radioactive.", "Spin–orbit coupling changes the gap by at most a third, and on average narrows the direct gaps by under a third of the least one, so the bands are taken not to be inverted by it."]}, "run_times": {"relaxation_and_ground_state": ["r²SCAN single point, 4 runs (spin-polarised): from 17 s (10 atoms, 4×4×4 k-mesh) to 30 s (20 atoms, 64 k-points, light settings) on 4 vCPUs (Intel Xeon), summing to 99 s.", "r²SCAN single point, 5 runs (spin-polarised): from 11 s (20 atoms, 64 k-points, light settings) to 51 s (20 atoms, 168 k-points) on 16 vCPUs, summing to 2.0 min.", "r²SCAN relaxation, 2 runs (spin-polarised): 1.8 min (20 atoms, 75 k-points, 6 steps) and 2.3 min (10 atoms, 5×5×5 k-mesh, 22 steps) on 16 vCPUs (Intel Xeon).", "r²SCAN single point with band energies, 3 runs (20 atoms, spin-polarised): from 35 s (60 k-points, bands at 13 k-points) to 3.5 min (168 k-points, bands at 276 k-points) on 16 vCPUs (Intel Xeon), summing to 5.9 min.", "r²SCAN+SOC single point with band energies, 2 runs (20 atoms, 60 k-points): 3.9 min (bands at 13 k-points) and 28 min (with a search for the band edges over many further k-points) on 16 vCPUs (Intel Xeon).", "Together these used 12 vCPU-hours."]}}